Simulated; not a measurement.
{"formula": "AgCu2NbSe4", "space_group": "P-42m", "property": "point defect", "of": {"defect": "Cu on Ag's site"}, "method": {"name": "HSE06 supercell at one k-point, with the atoms held where r²SCAN+rVV10 left them after a search in PBEsol, and corrected for its size", "program": "VASP 6.6.1, with our DFT code for the band gap and the permittivities, and pydefect 0.10.1 for the correction"}, "notes": ["Charges from +2 to −2 were calculated, in a supercell of 48 atoms whose images lie 10.0 Å apart. There, at one mean-value k-point, away from Γ, VASP relaxed 15 defect structures with PBEsol, and then, with r²SCAN+rVV10, the best at each charge that the defect held. A relaxation stops, often at its first step in the second functional, once it is predicted to gain under 4 meV more in the first or 8 meV in the second, and that gain is counted. One that runs out of steps may have up to 50 meV left. The size correction (after Kumagai and Oba) uses a static permittivity of 6.4 to 7.2 by axis.", "VASP then ran HSE06 on one of the defect's structures and on the perfect cell, with the atoms held. Those are the states that were stable in r²SCAN or might become so, with any other spin that lay lowest in PBEsol but that neither of the two could hold, and the hybrid hasn't tested any other charge. The valence-band top is the perfect cell's highest level, moved by r²SCAN's step from its k-point to the true top, and the gap of 2.0 eV is HSE06's by our DFT code.", "Where Cu has a partly filled d or f shell, its levels are less sure, since its structures and spins come from semilocal functionals, and a hybrid too can misplace such a shell.", "An electron that might trap itself beside it wasn't sought. Only the nearest neighbours are listed, so longer bonds may be left out.", "The remaining notes are on the crystal's structure and ground state.", "r²SCAN+rVV10 puts Cu's and Ag's filled d levels too high, so such a compound's gap is typically 0.6 to 1.1 eV too narrow, and can close."], "structure": {"cell": {"a": 5.649, "c": 6.034}, "sites": [["Ag", "1a", 0, 0, 0], ["Cu", "2f", 0.5, 0, 0.5], ["Nb", "1c", 0, 0, 0.5], ["Se", "4n", 0.2566, 0.2566, 0.274]], "relaxed_in": "r²SCAN+rVV10", "starting_structure": "a calculated one, made by putting other elements into a structure from the Materials Project or the Crystallography Open Database and relaxing it with the learned potential PET-OMat"}, "values": {"host_band_gap_eV": 2.02, "stable_charges": [0], "transition_levels": []}, "ground_state": {"method": "r²SCAN+rVV10", "program": "our DFT code", "energy_above_hull_meV_per_atom": 0, "magnetic_order": "none"}, "notes_on_the_results": {"notes": ["The defect is neutral at every Fermi level, with no level found in the gap. No positive state was found to be stable in the gap. No negative state was found to be stable in the gap.", "Counting from the valence-band top, the study from r²SCAN+rVV10's energies, in the same gap, has no level in the gap.", "At a charge of 0, it has 4 Se at 2.47 Å and 2 Nb at 2.93 Å, where Ag had 4 Se at 2.63 Å and 2 Nb at 3.02 Å."], "on_the_method": {"known_error": "This sort of defect wasn't checked systematically, but donors' levels deeper than 0.1 eV were 0.3 eV from measured ones on average, and anion vacancies' 0.5 eV."}}, "run_times": {"this_property": ["Our DFT code, r²SCAN single point, 2 runs (8 atoms): 7 s (48 k-points) and 19 s (192 k-points) on 4 vCPUs (AMD EPYC).", "Our DFT code, r²SCAN single point with band energies, 2 runs (8 atoms, 48 k-points): 14 s (bands at 20 k-points) and 38 s (bands at 41 k-points) on 4 vCPUs.", "Our DFT code, HSE06 single point with band energies (8 atoms, 5×5×5 k-mesh, bands at 7 k-points): 2.3 min on 16 vCPUs (Intel Xeon).", "Our DFT code, r²SCAN single point with band energies (8 atoms, 5×5×5 k-mesh, bands at 4 k-points): 8 s on 4 vCPUs (AMD EPYC).", "Our DFT code, r²SCAN DFPT Γ-point phonons, permittivity and Born charges with their ground state (8 atoms, 5×5×5 k-mesh, further k-points of its own for the field's response): 36 s on 16 vCPUs (Intel Xeon).", "pydefect, finite-size charge corrections, 13 runs: 2 to 4 s each on 4 vCPUs (AMD EPYC), summing to 30 s.", "Its runs, timed or not, include those on the perfect crystal, and the semilocal search for the defect's structures."]}}